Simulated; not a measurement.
{"formula": "SrBi4Ti4O15", "space_group": "Cmc2_1", "property": "elastic stiffness", "method": {"name": "r²SCAN, from the stresses under strains of about 1% with the atoms relaxed, at 0 K", "program": "dft", "known_error": "In our tests of r²SCAN on semiconductors and insulators without moments, the bulk modulus was typically 6% from the measured one (167 crystals), and the shear modulus 4%, mostly too high (57)."}, "notes": ["The constants are the independent ones, in Voigt's notation, with x along a and y in the plane of a and b.", "The first three moduli are a polycrystal's, as Hill's means of Reuss's and Voigt's bounds, and they give the sound speeds and the Debye temperature. The hydrostatic bulk modulus is a single crystal's, in the limit of zero pressure. The minimum conductivity is Cahill's estimate of what vibrations alone would carry in the same solid fully disordered, at high temperature, and isn't the crystal's.", "An elastically stable crystal can still have unstable vibrations.", "The values leave out spin–orbit coupling.", "The remaining notes are on the crystal's structure and ground state.", "With spin–orbit coupling a gap in r²SCAN is usually too narrow, so it needn't be nearer the real one than the gap without."], "caution": "The crystal's structure or ground state is in some doubt; see the notes after the results.", "values": {"bulk_modulus_GPa": 87.5, "shear_modulus_GPa": 56.0, "young_modulus_GPa": 138, "poisson_ratio": 0.24, "elastically_stable": true, "elastic_constants_GPa": {"C11": 138, "C12": 73.0, "C13": 47.4, "C22": 223, "C23": 17.9, "C33": 162, "C44": 30.5, "C55": 69.8, "C66": 74.1}, "density_g_per_cm3": 7.34, "hydrostatic_bulk_modulus_GPa": 86.3, "bulk_modulus_bounds_GPa": [86.3, 88.8], "shear_modulus_bounds_GPa": [51.5, 60.5], "universal_anisotropy_index": 0.9, "bulk_over_shear_modulus": 1.56, "young_moduli_along_x_y_z_GPa": [103, 183, 146], "linear_compressibilities_along_x_y_z_per_TPa": [4.22, 2.74, 4.63], "longitudinal_sound_speed_km_per_s": 4.7, "transverse_sound_speed_km_per_s": 2.76, "mean_sound_speed_km_per_s": 3.06, "debye_temperature_K": 390, "minimum_lattice_thermal_conductivity_W_per_m_K": 1.0}, "measured": ["Measured: density 7.4456 g/cm³ (orthorhombic, four-layer bismuth layer structure, ceramic, X-ray density, X-ray diffraction)."], "structure": {"cell": {"a": 40.734, "b": 5.464, "c": 5.511}, "sites": [["Sr", "4a", 0, 0.2446, -0.0098], ["Bi", "8b", 0.1019, 0.2465, 0.0404], ["Bi", "8b", 0.2189, 0.2747, 0.0687], ["Ti", "8b", 0.0478, 0.2504, 0.4886], ["Ti", "8b", 0.1509, 0.2495, 0.4901], ["O", "4a", 0, 0.2964, 0.458], ["O", "8b", 0.0428, 0.0215, 0.728], ["O", "8b", 0.0531, 0.4721, 0.1809], ["O", "8b", 0.0955, 0.1912, 0.441], ["O", "8b", 0.1371, 0.4832, 0.7332], ["O", "8b", 0.1473, 0.0363, 0.1839], ["O", "8b", 0.1934, 0.3081, 0.4766], ["O", "8b", 0.2499, 0.013, 0.2857]], "relaxed_in": "r²SCAN", "starting_structure": "a calculated one from the Materials Project"}, "ground_state": {"method": "r²SCAN", "program": "dft", "energy_above_hull_meV_per_atom": 3, "magnetic_order": "none"}, "notes_on_the_results": {"notes": ["The remaining notes are on the crystal's structure and ground state.", "The ground state's band edges weren't searched for again with spin–orbit coupling, so its gap with that may be too wide.", "Without spin–orbit coupling, a wide gap in r²SCAN of an oxide of Bi is typically within about 10% of the measured edge of absorption."]}, "run_times": {"this_property": ["r²SCAN relaxation in a fixed cell for the elastic constants, 3 runs (48 atoms, 60 k-points): from 11 s (9 steps) to 12 s (10 steps) on one H100 GPU, summing to 35 s.", "r²SCAN relaxation in a fixed cell for the elastic constants, 3 runs (48 atoms, 60 k-points): from 2.9 min to 4.9 min (both of those: 10 steps) on 16 vCPUs (AMD EPYC), summing to 12 min.", "r²SCAN relaxation in a fixed cell for the elastic constants (48 atoms, 60 k-points, 5 steps): 3.4 min on 4 vCPUs (Intel Xeon 6975P-C).", "Together these used 3.4 vCPU-hours and 35 s of an H100."]}}